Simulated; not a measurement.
{"property": "binding energies and charge levels of a defect pair", "host": "β-Si₃N₄", "formula": "Si3N4", "space_group": "P6_3/m", "defect": "Ge on a site of Si next to Si on a site of N", "symbol": "Ge_Si–Si_N", "method": "The defects' values and the gaps are calculated by DFT, and not measured. The main ones are the hybrid HSE06's, with PBE0's and r²SCAN's beside them where those were obtained. The program is the DFT code, a plane-wave PAW code, at 420 eV, with one mean-value k-point in each supercell. In every functional the cell is held at r²SCAN's lattice, and the host's sites and the distances between them are r²SCAN's. At each charge r²SCAN relaxed many starts in the small cell (sites, bonds made or broken, spins and random moves), and the best of those in the main cell. HSE06 then relaxed the best few at the charges that might be stable, with further starts where a carrier might settle on one atom. PBE0, whose gap is wider, relaxed HSE06's lowest states again. Charged cells have Kumagai and Oba's correction (Phys. Rev. B 89, 195205), by our own code, with the static permittivity. Band edges are the perfect crystal's in the same functional, a hybrid's from a coarse mesh plus r²SCAN's change to a fine one, and they aren't shifted to the measured gap. As a check of the size, r²SCAN's lowest structures were relaxed again in the large cell. There is no spin–orbit coupling, dispersion term or vibrational energy. Each run's spin is collinear and fixed. Open shells with no net spin were tried only on dangling bonds in a covalent crystal, or where some moments had turned over by themselves. Holes on separate anions were mostly tried only with parallel spins, so their net spin is undecided.", "known_error": "Against 60 measured levels of pairs, most of them in Si and none a deep one in an oxide, this method's HSE06 missed by 0.09 eV on average and by at most 0.42, so close levels or spins may be in the wrong order, and 14 of the 60 came out metastable or at or beyond a band's edge. Against 18 measured binding energies HSE06 missed by 0.21 eV on average and by at most 0.74, nearly always binding too strongly. Other functionals' values weren't checked against measurements. Levels in wide-gap oxides and nitrides are probably less sure, since they move with the share of exact exchange. The large cell moved about 95% of r²SCAN's levels and bindings by 0.09 eV or less, though it tends to move a layered host's further. Searching 61 defects again, with three times the random moves, found a lower state in HSE06 for 5 of them, by 0.2 to 0.5 eV, and at 7 of 183 stable charges.", "definitions": "The two parts are nearest neighbours of their kinds of site, and an interstitial lies beside its partner or on an atom beside it. A binding energy is the separate parts' energy less the pair's, so it's positive where they attract. At a fixed charge the parts share it in the cheapest way that their counted states allow, which may leave a hole (h⁺) or an electron (e⁻) to the crystal. At a given Fermi level each has its own stable charge, and electrons come and go at that level. A neutral defect is the lowest of its neutral state and its charged ones with their carriers given to the crystal, at the band's edge or self-trapped. Each charge has the lowest sites, shape and spin that were found for it, so a level may join states on unlike sites. Levels are thermodynamic. Stable charges, structures and unlabelled values are HSE06's. A level at or just beyond an edge is of a localised state, and may lie inside the real gap, above all where HSE06's is too narrow. Another functional's values are for the same charges, from its own valence band, and may lie outside its own gap. They're left out where no such state was obtained in it, or its lowest isn't counted. A state isn't counted if a carrier has over 30% of its weight spread on the far half of the atoms, so shallow, hydrogen-like levels are missing, and such a donor or acceptor shows as charged across the gap. Nor is one in which the host breaks down at an extreme charge, by joining its anions with more holes than the parts bring or by further atoms leaving their sites, though most that have a milder charge's shape do count, as do most pairs with v_O at +2. Such states weren't searched in full. A state's energy is its cell's less the perfect cell's, with its electrons exchanged at the valence band's top and no reservoir for its atoms. Its nearest atoms are in Å from its middle. An atom's moment is the spin in its share of the cell, which can be a neighbour's dangling bond's. A small v is a vacancy.", "notes_with_values_in_HSE06_unless_they_name_another_method": ["Some of these results are doubtful; see the notes after them."], "band_gap_eV": {"HSE06": 5.78, "PBE0": 6.54, "r2SCAN": 4.99}, "binding_energies": {"at_fixed_charge": [{"reaction": "Ge_Si(0) + Si_N(+2) + h⁺ → Ge_Si–Si_N(+3)", "binding_eV": {"HSE06": 3.03}}, {"reaction": "Ge_Si(0) + Si_N(+2) → Ge_Si–Si_N(+2)", "binding_eV": {"HSE06": 1.93, "PBE0": 1.93, "r2SCAN": 2.02, "r2SCAN_in_the_large_cell": 1.98}}, {"reaction": "Ge_Si(0) + Si_N(+1) → Ge_Si–Si_N(+1)", "binding_eV": {"HSE06": 0.68, "PBE0": 0.67, "r2SCAN": 0.86, "r2SCAN_in_the_large_cell": 0.79}}, {"reaction": "Ge_Si(0) + Si_N(-1) → Ge_Si–Si_N(-1)", "binding_eV": {"HSE06": 2.42, "PBE0": 2.41, "r2SCAN": 2.57, "r2SCAN_in_the_large_cell": 2.57}}, {"reaction": "Ge_Si(-2) + Si_N(-1) → Ge_Si–Si_N(-3)", "binding_eV": {"HSE06": 1.03, "PBE0": 1.01, "r2SCAN": 0.99, "r2SCAN_in_the_large_cell": 0.88}}], "by_fermi_level_in_HSE06": [{"fermi_level": "the valence band's top", "reaction": "Ge_Si(0) + Si_N(+2) → Ge_Si–Si_N(+3) + e⁻", "binding_eV": {"HSE06": 3.03}}, {"fermi_level": "mid-gap", "reaction": "Ge_Si(0) + Si_N(+1) + 2 e⁻ → Ge_Si–Si_N(-1)", "binding_eV": {"HSE06": 1.72}}, {"fermi_level": "the conduction band's bottom", "reaction": "Ge_Si(-2) + Si_N(-1) → Ge_Si–Si_N(-3)", "binding_eV": {"HSE06": 1.03}}], "between_neutral_defects_in_HSE06": {"binding_eV": {"HSE06": 1.79}, "with_their_carriers_in_the_crystal": []}}, "stable_charges_in_HSE06": [3, 2, 1, -1, -3], "charge_transition_levels": [{"transition": "(+3/+2)", "above_valence_band_eV": {"HSE06": 1.1, "PBE0": 1.47, "r2SCAN": 0.4, "r2SCAN_in_the_large_cell": 0.46}, "below_conduction_band_in_HSE06_eV": 4.68}, {"transition": "(+2/+1)", "above_valence_band_eV": {"HSE06": 1.48, "PBE0": 1.85, "r2SCAN": 0.92, "r2SCAN_in_the_large_cell": 0.96}, "below_conduction_band_in_HSE06_eV": 4.3}, {"transition": "(+1/-1)", "above_valence_band_eV": {"HSE06": 2.36, "PBE0": 2.75, "r2SCAN": 1.71, "r2SCAN_in_the_large_cell": 1.69}, "below_conduction_band_in_HSE06_eV": 3.41}, {"transition": "(-1/-3)", "above_valence_band_eV": {"HSE06": 5.44, "PBE0": 5.83, "r2SCAN": 4.82, "r2SCAN_in_the_large_cell": 4.88}, "below_conduction_band_in_HSE06_eV": 0.34}], "levels_of_metastable_charges_between": [{"transition": "(+1/0)", "above_valence_band_eV": {"HSE06": 2.56, "r2SCAN": 1.81}, "below_conduction_band_in_HSE06_eV": 3.21}, {"transition": "(0/-1)", "above_valence_band_eV": {"HSE06": 2.16, "r2SCAN": 1.62}, "below_conduction_band_in_HSE06_eV": 3.61}, {"transition": "(-1/-2)", "above_valence_band_eV": {"HSE06": 5.77, "r2SCAN": 5.09}, "below_conduction_band_in_HSE06_eV": 0.01}, {"transition": "(-2/-3)", "above_valence_band_eV": {"HSE06": 5.11, "r2SCAN": 4.55}, "below_conduction_band_in_HSE06_eV": 0.66}], "parts_alone": {"Ge_Si": {"stable_charges_in_HSE06": [0, -2], "charge_transition_levels": [{"transition": "(0/-2)", "above_valence_band_eV": {"HSE06": 4.74, "PBE0": 5.13, "r2SCAN": 4.03, "r2SCAN_in_the_large_cell": 4.03}, "below_conduction_band_in_HSE06_eV": 1.03}], "levels_of_metastable_charges_between": [{"transition": "(0/-1)", "above_valence_band_eV": {"HSE06": 5.65, "r2SCAN": 4.94}, "below_conduction_band_in_HSE06_eV": 0.13}, {"transition": "(-1/-2)", "above_valence_band_eV": {"HSE06": 3.84, "r2SCAN": 3.12}, "below_conduction_band_in_HSE06_eV": 1.94}]}, "Si_N": {"stable_charges_in_HSE06": [2, 1, -1], "charge_transition_levels": [{"transition": "(+2/+1)", "above_valence_band_eV": {"HSE06": 0.22, "PBE0": 0.59, "r2SCAN": -0.24, "r2SCAN_in_the_large_cell": -0.23}, "below_conduction_band_in_HSE06_eV": 5.55}, {"transition": "(+1/-1)", "above_valence_band_eV": {"HSE06": 3.23, "PBE0": 3.62, "r2SCAN": 2.57, "r2SCAN_in_the_large_cell": 2.58}, "below_conduction_band_in_HSE06_eV": 2.54}], "levels_of_metastable_charges_between": [{"transition": "(+1/0)", "above_valence_band_eV": {"HSE06": 3.68, "PBE0": 4.06, "r2SCAN": 2.96, "r2SCAN_in_the_large_cell": 2.99}, "below_conduction_band_in_HSE06_eV": 2.1}, {"transition": "(0/-1)", "above_valence_band_eV": {"HSE06": 2.79, "PBE0": 3.18, "r2SCAN": 2.18, "r2SCAN_in_the_large_cell": 2.16}, "below_conduction_band_in_HSE06_eV": 2.99}]}}, "states": [{"method": "HSE06", "charge": 4, "stable_for_fermi_levels_eV": null, "net_spin_μB": 1, "structure": "One Ge lies between the sites, with 3 N at 2.16 to 2.24 Å and 1 Si at 2.76 Å. One Si lies between the sites, with 4 N at 1.66 to 1.83 Å and 1 Si at 2.46 Å. A 3-fold site of N is empty, 2.06 Å from the Ge and 2.75 Å from the Si. A 4-fold site of Si is empty, 2.08 Å from the Ge and 1.02 Å from the Si. The two empty sites are 1.73 Å apart. Those two atoms are 2.76 Å apart. Its largest moments, in μB, are 0.23 on Si, 0.23 on Si and 0.13 on Ge.", "energy_eV": {"HSE06": -3907.587}, "of_which_Kumagai_Oba_correction_eV": 3.687}, {"method": "HSE06", "charge": 3, "stable_for_fermi_levels_eV": [0.0, 1.1], "net_spin_μB": 0, "structure": "One Ge lies between the sites, with 5 N at 2.29 to 2.95 Å and 5 Si at 2.81 to 2.94 Å. A 3-fold site of N is empty, 2.04 Å from the Ge. Of the host's other atoms, these have drawn together: Si–Si from 3.00 to 2.47 Å and N–Si from 3.11 to 1.84 Å.", "energy_eV": {"HSE06": -3908.472}, "of_which_Kumagai_Oba_correction_eV": 2.2, "nearest_atoms": ["Ge 0.98 -0.27 0.00", "Si -1.04 1.28 -1.38", "Si -1.04 1.28 1.39", "N 0.11 -1.89 -1.37", "N 0.11 -1.89 1.37", "N 2.44 -2.07 0.00", "Si -0.80 -2.44 0.00"]}, {"method": "HSE06", "charge": 2, "stable_for_fermi_levels_eV": [1.1, 1.48], "net_spin_μB": 1, "structure": "One Ge lies between the sites, with 6 N at 2.50 to 3.02 Å and 4 Si at 2.50 to 2.89 Å. A 3-fold site of N is empty, 1.59 Å from the Ge. Of the host's other atoms, these have drawn together: Si–Si from 3.00 to 2.47 Å and N–Si from 3.11 to 1.85 Å. Its largest moments, in μB, are 0.29 on Ge, 0.17 on Si and 0.17 on Si.", "energy_eV": {"HSE06": -3907.373}, "of_which_Kumagai_Oba_correction_eV": 1.041, "nearest_atoms": ["Ge 0.78 -0.13 0.00", "Si -0.80 1.11 -1.50", "Si -0.80 1.11 1.50", "Si -0.62 -2.59 0.00"]}, {"method": "HSE06", "charge": 1, "stable_for_fermi_levels_eV": [1.48, 2.36], "net_spin_μB": 0, "structure": "One Ge lies between the sites, with 4 Si at 2.33 to 2.87 Å and 4 N at 2.59 to 2.75 Å. One Si lies between the sites, with 4 N at 1.67 to 1.86 Å and 1 Si at 2.47 Å. A 4-fold site of Si is empty, 1.94 Å from the Ge and 1.01 Å from the Si. A 3-fold site of N is empty, 1.38 Å from the Ge and 2.74 Å from the Si. The two empty sites are 1.73 Å apart. Those two atoms are 2.81 Å apart.", "energy_eV": {"HSE06": -3905.896}, "of_which_Kumagai_Oba_correction_eV": 0.314, "nearest_atoms": ["Ge 0.94 0.97 0.00", "Si -0.26 -1.57 0.00", "N -1.92 -1.35 0.00", "N 0.57 -1.16 -1.44", "N 0.57 -1.15 1.44", "Si -0.41 2.09 -1.53", "Si -0.41 2.10 1.53", "N -0.42 -3.43 0.00"], "next_state_found": {"method": "HSE06", "higher_by_eV": {"HSE06": 0.33}, "net_spin_μB": 0, "structure": "One Si lies 0.61 Å from a 3-fold site of N, with 1 N at 1.90 Å, 2 Si at 2.18 Å and 1 Ge at 2.20 Å. One Ge lies 0.31 Å from a 4-fold site of Si, with 3 N at 1.80 to 1.83 Å and 1 Si at 2.20 Å. Those two atoms are 2.20 Å apart."}}, {"method": "HSE06", "charge": 0, "stable_for_fermi_levels_eV": null, "net_spin_μB": 1, "structure": "One Ge lies between the sites, with 4 Si at 2.27 to 2.83 Å and 4 N at 2.69 to 2.86 Å. A 3-fold site of N is empty, 1.28 Å from the Ge. Its largest moments, in μB, are 0.27 on Ge and 0.20 on Si.", "energy_eV": {"HSE06": -3903.332}, "of_which_Kumagai_Oba_correction_eV": 0}, {"method": "HSE06", "charge": -1, "stable_for_fermi_levels_eV": [2.36, 5.44], "net_spin_μB": 0, "structure": "One Ge lies between the sites, with 4 Si at 2.17 to 2.81 Å. A 3-fold site of N is empty, 1.16 Å from the Ge.", "energy_eV": {"HSE06": -3901.168}, "of_which_Kumagai_Oba_correction_eV": 0.094, "nearest_atoms": ["Ge 0.58 -0.06 0.00", "Si -0.54 1.06 -1.54", "Si -0.54 1.06 1.54", "Si -0.40 -1.99 0.00"]}, {"method": "HSE06", "charge": -2, "stable_for_fermi_levels_eV": null, "net_spin_μB": 1, "structure": "One Ge lies between the sites, with 4 Si at 2.20 to 2.83 Å. A 3-fold site of N is empty, 1.14 Å from the Ge. Its largest moments, in μB, are 0.31 on Si.", "energy_eV": {"HSE06": -3895.401}, "of_which_Kumagai_Oba_correction_eV": 0.582}, {"method": "HSE06", "charge": -3, "stable_for_fermi_levels_eV": [5.44, 5.78], "net_spin_μB": 0, "structure": "One Ge lies between the sites, with 4 Si at 2.22 to 2.82 Å. A 3-fold site of N is empty, 1.16 Å from the Ge. Of the host's other atoms, these have drawn together: Si–Si from 3.05 to 2.42 Å and Si–Si from 3.05 to 2.43 Å.", "energy_eV": {"HSE06": -3890.291}, "of_which_Kumagai_Oba_correction_eV": 1.436, "nearest_atoms": ["Ge 0.57 -0.11 0.00", "Si -0.53 1.06 -1.55", "Si -0.53 1.06 1.55", "Si -0.09 -2.23 0.00"], "next_state_found": {"method": "HSE06", "higher_by_eV": {"HSE06": 0.29}, "net_spin_μB": 0, "structure": "One Ge lies between the sites, with 4 Si at 2.22 to 2.85 Å and 3 N at 2.76 to 2.81 Å. A 3-fold site of N is empty, 1.68 Å from the Ge. Of the host's other atoms, these have drawn together: Si–Si from 3.05 to 2.39 Å. Of the host's other atoms, these have drawn apart: Si–N from 1.74 to 2.67 Å."}}, {"method": "HSE06", "charge": -4, "stable_for_fermi_levels_eV": null, "net_spin_μB": 1, "structure": "One Ge lies between the sites, with 4 Si at 2.27 to 2.84 Å and 4 N at 2.77 to 2.92 Å. A 3-fold site of N is empty, 1.92 Å from the Ge. Of the host's other atoms, these have drawn together: Si–Si from 3.05 to 2.32 Å. Of the host's other atoms, these have drawn apart: Si–N from 1.74 to 2.57 Å. Its largest moments, in μB, are 0.30 on Ge and 0.18 on Si.", "energy_eV": {"HSE06": -3883.821}, "of_which_Kumagai_Oba_correction_eV": 2.794}, {"method": "HSE06", "charge": -5, "stable_for_fermi_levels_eV": null, "net_spin_μB": 0, "structure": "One Ge lies between the sites, with 5 Si at 2.34 to 2.60 Å and 5 N at 2.81 to 2.98 Å. A 3-fold site of N is empty, 2.14 Å from the Ge. Of the host's other atoms, these have drawn together: Si–Si from 2.91 to 2.41 Å and Si–Si from 3.05 to 2.43 Å.", "energy_eV": {"HSE06": -3877.707}, "of_which_Kumagai_Oba_correction_eV": 4.394}], "search": {"charges_tried": [-5, -4, -3, -2, -1, 0, 1, 2, 3, 4, 5], "r2SCAN_relaxations_in_the_small_cell": 518, "r2SCAN_relaxations_in_the_main_cell": 70, "HSE06_relaxations": 31}, "host_crystal": {"lattice": "relaxed in r²SCAN", "primitive_cell_Å": ["0.0000 0.0000 -2.9056", "3.8027 -6.5865 0.0000", "-7.6055 0.0000 0.0000"], "atoms_Å": ["Si -4.0126 -3.9121 -2.1792", "Si 0.2099 -2.6744 -0.7264", "Si 1.3817 -5.4311 -0.7264", "Si -5.1844 -1.1554 -2.1792", "Si -2.2112 -1.5190 -2.1792", "Si -1.5916 -5.0676 -0.7264", "N -3.8027 -2.1955 -2.1792", "N 0.0000 -4.3910 -0.7264", "N -2.4278 -4.6168 -2.1792", "N -1.3750 -1.9697 -0.7264", "N -4.8211 -4.4109 -0.7264", "N 1.0184 -2.1756 -2.1792", "N 1.4094 -6.3806 -2.1792", "N -5.2121 -0.2059 -0.7264"], "static_permittivity_in_r2SCAN_xx_yy_zz": [7.7, 7.7, 7.7], "supercells": {"small": {"atoms": 84, "nearest_image_Å": 9.6}, "main": {"atoms": 168, "nearest_image_Å": 13.2, "matrix": [[0, 2, 1], [0, 1, -1], [-4, -1, 0]], "k_point": [0.105, -0.188, -0.292]}, "large": {"atoms": 336, "nearest_image_Å": 16.3}}}, "notes_on_the_results": {"notes_with_values_in_HSE06_unless_they_name_another_method": ["Ge_Si–Si_N(+1) is metastable: in r²SCAN the same atoms are 1.46 eV lower as another defect, which isn't counted and wasn't itself searched. There: One Ge lies 0.39 Å from a 3-fold site of N, with 1 N at 2.16 Å and 3 Si at 2.19 Å.", "Ge_Si–Si_N(+1) has more of the host's atoms off their sites than at -1, so its further carriers may be held by the rearranged host as much as by the defect.", "Ge_Si–Si_N(0) is metastable: in r²SCAN the same atoms are 0.20 eV lower as another defect, which isn't counted and wasn't itself searched. There: One Ge lies 0.44 Å from a 3-fold site of N, with 3 Si at 2.13 to 2.14 Å. Its largest moments, in μB, are 0.63 on Ge.", "Ge_Si–Si_N(-3) has more electrons than such parts usually hold, near the conduction band, so some may be the host's own.", "In r²SCAN, at some Fermi levels, the atoms of Ge_Si–Si_N are lower as another defect of charge +1, which isn't counted. There: One Ge lies 0.39 Å from a 3-fold site of N, with 1 N at 2.16 Å and 3 Si at 2.19 Å.", "As the cell gives it, Si_N would also take the charge -3 within 0.3 eV of the conduction band. That isn't counted, as those electrons may be the host's own, and so may those of any level as near to that band.", "Si_N(-5) has a state in which atoms of the host have left their sites to take the further electrons, which isn't counted. It would lie under the more positive charges for a Fermi level above 5.75 eV.", "Si_N(+3) has a state in which atoms of the host have joined or left their sites to take the further holes, which isn't counted. It would lie under the less positive charges for a Fermi level below 0.23 eV."]}, "run_times": ["search of many r²SCAN relaxations, four at a time, in the small cell, 14 runs (84 atoms): 503 to 970 s each on 16 vCPUs (AMD EPYC, Intel Xeon).", "r²SCAN relaxation, in the main cell, 71 runs: 43 to 411 s each on 8 vCPUs (AMD EPYC, Intel Xeon).", "HSE06 band edges, in the primitive cell (14 atoms): 13 s on 32 vCPUs (AMD EPYC).", "r²SCAN band edges, in the primitive cell, 2 runs (14 atoms): 4 to 16 s each on 32 vCPUs (AMD EPYC).", "HSE06 relaxation, in the main cell, 32 runs: 5 to 13 s each on one H100.", "r²SCAN relaxation, in the large cell: 35 s on 32 vCPUs (AMD EPYC).", "r²SCAN relaxation, in the large cell, 5 runs: 5 to 8 s each on one H100.", "PBE0 relaxation, in the main cell, 6 runs: 5 to 8 s each on one H100.", "PBE0 band edges, in the primitive cell (14 atoms): 11 s on 32 vCPUs (AMD EPYC)."]}